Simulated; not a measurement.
{"formula": "FePt5", "space_group": "Amm2", "property": "orbital make-up of the electronic states", "method": {"name": "r²SCAN, with Löwdin's projections of the states", "program": "our DFT code", "known_error": "In our tests on 61 crystals, our DFT code and VASP agreed within 0.05 eV on a centre and 1 point on a share nine times in ten, but another choice of orbitals often changes a share by 10 to 60% of itself, and typically moves a centre by 0.1 eV, or by 0.3 for an early metal's d and 0.7 for a metal's p."}, "notes": ["Our DFT code projects the states on free atoms' orbitals, made orthogonal by Löwdin's method, and our own script averages over energy, so counts and shares are approximate.", "A shell's centre is the mean energy of the middle 80% of its filled states, over all its element's atoms, and its marks are the means around their 10% and 90% points. Its count includes its share of the bonds, so a formally empty shell has one too.", "Energies are from the Fermi level, and states are counted down to −12 eV. A shell may have gaps between its marks, so its centre is a mean and needn't be a level. Weight in a distant band can pull a mark far out, and the centre too.", "Densities of states are of both spins, and are converged to about 5%, except beside narrow peaks and in dips. Those at the Fermi level are averaged over about 0.1 eV, so beside a steep edge they take in its tail.", "The rest of the states lies in shells that aren't named, such as most elements' outer s, or in no orbital, as between the atoms. Most metals' empty p shells aren't projected on, so their neighbours' counts and shares take in part of that weight.", "These states are calculated without spin–orbit coupling, which would split Pt 5d.", "The remaining notes are on the crystal's structure and ground state.", "r²SCAN puts the magnetic metals Cr, Fe and Co too low in energy beside many of their compounds, so one that has been made can seem unstable, most of all where that element is among its competing phases.", "r²SCAN can give a metal moments that are too large, or that the real one lacks, and can choose the wrong order."], "structure": {"cell": {"a": 4.589, "b": 2.755, "c": 14.221}, "sites": [["Fe", "2a", 0, 0, 0], ["Pt", "2a", 0, 0, 0.3384], ["Pt", "2a", 0, 0, 0.6581], ["Pt", "2b", 0.5, 0, 0.1129], ["Pt", "2b", 0.5, 0, 0.4475], ["Pt", "2b", 0.5, 0, 0.7799]], "relaxed_in": "r²SCAN", "starting_structure": "a calculated one from the Alexandria database"}, "values": {"filled_shells": {"Fe 3d": {"electrons_per_atom": 6.4, "centre_eV": -3.83, "lower_mark_eV": -5.8, "upper_mark_eV": -1.1}, "Pt 5d": {"electrons_per_atom": 9.0, "centre_eV": -3.46, "lower_mark_eV": -6.2, "upper_mark_eV": -0.8}}, "states_at_the_fermi_level_per_eV_per_atom": 0.84, "mean_states_per_eV_per_atom_in_ranges_from_the_fermi_level": {"−1.5 to 0 eV": 1.18, "−0.3 to 0 eV": 0.98, "0 to 0.3 eV": 0.73, "0 to 1.5 eV": 0.77}, "shares_at_the_fermi_level_percent": {"Pt 5d": 79, "Fe 3d": 12, "the rest": 9}, "states_at_the_fermi_level_per_eV_per_atom_of_its_element": {"Fe 3d": 0.59, "Pt 5d": 0.8}}, "ground_state": {"method": "r²SCAN", "program": "our DFT code", "energy_above_hull_meV_per_atom": 91, "magnetic_order": "ferromagnetic"}, "notes_on_the_results": {"notes": ["Within 1.5 eV of the Fermi level the density of states, per eV and atom and averaged over about 0.1 eV, is highest (1.38) at the lower end of that range. Within 1.5 eV of the Fermi level it is lowest (0.51) at the upper end of that range.", "The remaining notes are on the crystal's structure and ground state.", "The crystal lies 91 meV per atom above another structure of this formula, one from OQMD in space group Cmmm."]}, "run_times": {"this_property": ["Our DFT code, r²SCAN single point with density of states (6 atoms, 1,352 k-points, 8,064-point k-mesh for the density of states, spin-polarised): 1.9 min on 16 vCPUs (AMD EPYC)."]}}